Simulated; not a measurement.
{"formula": "Bi2NiGeO6", "space_group": "R3", "property": "lattice thermal conductivity", "of": {"temperature_K": 300}, "method": {"name": "the phonons' Boltzmann equation with three-phonon, four-phonon and isotope scattering but none by spins, and wave-like tunnelling between branches, on forces from r²SCAN+U", "program": "The DFT code, phono3py 4.13 and FourPhonon 1.3, with our own scripts for the force constants", "known_error": "In our test of r²SCAN near 300 K on 7 crystals with such strongly damped phonons, it was typically a factor of 1.4 from the measured value, and mostly too low. None of those was a metal or a magnet, or held hydrogen."}, "notes": ["The crystal is taken as perfectly ordered, and any mixing of its elements on one kind of site, as in a solid solution, would usually lower the conductivity, and greatly if their masses differ widely.", "The conductivity is a mean over directions, for the perfect lattice as it is at 0 K, whether or not that survives to this temperature.", "The force constants were fitted to the forces in 70 randomly displaced supercells, with Born charges found by perturbation theory with PBEsol+U, on the crystal as relaxed in that, with a U of 6.2 eV on Ni.", "The strongest bonds set the cubic forces' share, which says little of a loosely held atom.", "The carriers' medians are weighted by the heat that each mode carries, and that of the free path needn't be the product of the other two. These medians follow whichever modes still carry the heat, so more scattering can raise them.", "Branches are counted from the lowest at each wavevector.", "The phonons' mesh has 1,215 wavevectors, and a listed mode's share of the heat is that of all its equivalent wavevectors together. The modes nearest Γ also stand for the longer waves that the mesh misses, so their shares, and those of the lowest frequencies, depend on the mesh.", "Tunnelling between branches is in the conductivity, and is left out of the shares of the heat and of the medians.", "An element's sites are numbered in the order in which the structure lists them.", "The heat capacity and the diffusivity too are the vibrations' alone.", "Wavevectors q are in the reciprocal axes of the conventional cell.", "The vibrations are calculated without spin–orbit coupling, which can shift them with such heavy atoms.", "The remaining notes are on the crystal's structure and ground state.", "In our tests on oxides of divalent Mn or Ni, the gap in r²SCAN with a U was mostly too narrow, by up to 1.8 eV.", "With spin–orbit coupling a gap in r²SCAN+U is usually too narrow, so it needn't be nearer the real one than the gap without.", "r²SCAN+U can choose the wrong magnetic order, or give one to a crystal that really has none."], "caution": "Some of these results are doubtful; see the notes after them.", "structure": {"cell": {"a": 5.524, "c": 13.636}, "sites": [["Bi", "3a", 0, 0, 0], ["Bi", "3a", 0, 0, 0.5005], ["Ni", "3a", 0, 0, 0.2257], ["Ge", "3a", 0, 0, 0.721], ["O", "9b", 0.0006, 0.441, 0.4559], ["O", "9b", 0.115, 0.7487, 0.2945]], "relaxed_in": "r²SCAN+U (U = 2.4 eV on Ni)", "starting_structure": "a calculated one from the Alexandria database"}, "values": {"conductivity_W_per_m_K": 3.9, "conductivity_by_axis_W_per_m_K": {"a": 3.9, "b": 3.9, "c": 4.0}, "isotopically_pure_conductivity_W_per_m_K": 3.9, "conductivity_in_100_nm_grains_W_per_m_K": 2.5, "conductivity_by_axis_within_one_100_nm_grain_W_per_m_K": {"a": 2.6, "b": 2.6, "c": 2.4}, "frequency_below_which_heat_is_carried_in_100_nm_grains_cm-1": {"50%": 55, "90%": 191}, "percent_of_heat_by_the_lowest_three_branches_in_100_nm_grains": 75, "lattice_thermal_diffusivity_mm2_per_s": 1.4, "isochoric_heat_capacity_MJ_per_m3_K": 2.78, "heat_carriers": {"median_free_path_nm": 55, "median_speed_km_per_s": 2.4, "median_lifetime_ps": 20, "percent_of_heat_capacity_that_carries_half_the_heat": 0.34}, "frequency_below_which_heat_is_carried_cm-1": {"50%": 44, "90%": 106}, "percent_of_heat_by_frequency_cm-1": {"0 to 25": 22, "25 to 50": 39, "50 to 75": 21, "75 to 100": 5, "100 to 125": 2, "125 to 150": 0, "150 to 175": 2, "175 to 200": 2, "200 to 225": 1, "over 225": 4}, "percent_of_heat_by_branch": {"1": 23, "2": 25, "3": 37, "4": 1, "5": 2, "6": 3, "7 to 30": 9}, "modes_that_carry_the_most_heat": [{"branch": 3, "at": "q = (1/9, 0, 0)", "equivalent_wavevectors": 6, "frequency_cm-1": 39, "speed_km_per_s": 4.8, "lifetime_ps": 34, "percent_of_heat": 7.9}, {"branch": 3, "at": "q = (0, 0, 1/5)", "equivalent_wavevectors": 2, "frequency_cm-1": 24, "speed_km_per_s": 4.8, "lifetime_ps": 150, "percent_of_heat": 7.2}, {"branch": 1, "at": "q = (1/9, 0, 0)", "equivalent_wavevectors": 6, "frequency_cm-1": 19, "speed_km_per_s": 2.5, "lifetime_ps": 75, "percent_of_heat": 4.6}, {"branch": 3, "at": "q = (1/9, 0, 1/5)", "equivalent_wavevectors": 6, "frequency_cm-1": 46, "speed_km_per_s": 4.7, "lifetime_ps": 22, "percent_of_heat": 3.9}, {"branch": 3, "at": "q = (0, 1/9, 1/5)", "equivalent_wavevectors": 6, "frequency_cm-1": 44, "speed_km_per_s": 4.6, "lifetime_ps": 20, "percent_of_heat": 3.4}, {"branch": 2, "at": "q = (0, 1/9, 1/5)", "equivalent_wavevectors": 6, "frequency_cm-1": 26, "speed_km_per_s": 2.6, "lifetime_ps": 55, "percent_of_heat": 3.0}, {"branch": 1, "at": "q = (0, 1/9, 1/5)", "equivalent_wavevectors": 6, "frequency_cm-1": 24, "speed_km_per_s": 2.5, "lifetime_ps": 51, "percent_of_heat": 2.6}, {"branch": 2, "at": "q = (1/9, 0, 0)", "equivalent_wavevectors": 6, "frequency_cm-1": 21, "speed_km_per_s": 2.6, "lifetime_ps": 36, "percent_of_heat": 2.5}], "heat_capacity_weighted_anharmonic_linewidth_percent_of_frequency": 4.1, "cubic_forces_at_classical_thermal_displacements_percent_of_harmonic": 15, "four_phonon_percent_of_heat_carrying_phonons_scattering": 7, "tunnelling_percent_of_conductivity": 12}, "ground_state": {"method": "r²SCAN+U", "program": "dft", "energy_above_hull_meV_per_atom": 66, "magnetic_order": "antiferromagnetic"}, "notes_on_the_results": {"notes": ["The forces are those of the antiferromagnetic state that was calculated, at 0 K. Its spins then have less symmetry than the crystal, so the fit averages the force constants over their domains, and misses the harmonic forces by 0.7%. Heat that the spins carry is left out, and so is their scattering of phonons. That scattering would lower the lattice's part, above all where the spins are disordered. In our test at 300 K, MnF₂, MnO and MnTe, and NiO and Fe₂O₃ with a U, came out at 0.7 to 1.4 times their measured conductivities, but Cr₂O₃ at 3.4 times.", "The conductivity would be 7% higher without four-phonon scattering, and unchanged in the relaxation-time approximation.", "Our own correction for the longest sound waves, which phono3py's mesh samples poorly, gives 14% of the conductivity.", "The grains' walls are taken to scatter every phonon. The conductivity in grains includes 0.47 W/(m K) of tunnelling, which was calculated again with the walls' scattering added to the modes' widths. The values by axis within one grain include tunnelling.", "Tunnelling isn't calculated again for the mean values without four-phonon scattering and with one isotope of each element, but is held at 0.47 W/(m K).", "By the fitted force constants, the lowest optical mode at Γ is 86 cm⁻¹, moving the atoms mostly perpendicular to c, with 87% of its kinetic energy on Bi (48% on Bi2 and 39% on Bi1); and the lowest mode of the waves that double the cell, at q = (0, 1/2, 1), is 57 cm⁻¹, moving the atoms mostly perpendicular to c, with 96% of its kinetic energy on Bi (58% on Bi2 and 38% on Bi1). A mode can be low because its atoms are heavy, so these shares needn't show which atom is held most loosely.", "At 300 K its phonons are strongly damped. Heat then also shifts their frequencies, which is left out, and can change the value by a third or more.", "A separate calculation of its harmonic spectrum, by frozen waves, found no imaginary mode at its own wavevectors."]}, "run_times": {"this_property": ["Drawing of randomly displaced supercells: 2 s on 4 vCPUs (AMD EPYC).", "r²SCAN+U single point, 74 runs (spin-polarised): from 12 s (60 atoms, 6 k-points) to 78 s (100 atoms, 4 k-points) on 16 vCPUs, summing to 36 min.", "PBEsol+U single point (20 atoms, 36 k-points, spin-polarised): 37 s on 4 vCPUs (Intel Xeon).", "PBEsol+U single point (20 atoms, 150 k-points, spin-polarised): 17 s on 16 vCPUs (AMD EPYC).", "PBEsol+U relaxation (20 atoms, 36 k-points, spin-polarised, 6 steps): 51 s on 16 vCPUs (Intel Xeon).", "PBEsol+U single point with band energies, 2 runs (20 atoms, 150 k-points, spin-polarised): 32 s (bands at 56 k-points) and 34 s (bands at 152 k-points) on 16 vCPUs (AMD EPYC).", "PBEsol+U DFPT permittivity and Born charges with their ground state (20 atoms, 36 k-points, further k-points of its own for the field's response, spin-polarised): 34 s on 16 vCPUs (AMD EPYC).", "phono3py and FourPhonon, phonon Boltzmann transport with three-phonon scattering and randomly sampled four-phonon processes, after a fit of force constants to given forces (10 atoms, 1,215 three-phonon q-points): 5.3 min on 16 vCPUs (Intel Xeon).", "Together these used 12 vCPU-hours."]}}